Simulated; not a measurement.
{"formula": "Bi2OSe2", "space_group": "Cmc2_1", "property": "lattice thermal conductivity", "of": {"temperature_K": 600}, "method": {"name": "the phonons' Boltzmann equation with three-phonon, four-phonon and isotope scattering, and wave-like tunnelling between branches, on forces from r²SCAN+rVV10", "program": "The DFT code, phono3py 4.13 and FourPhonon 1.3, with our own scripts for the force constants", "known_error": "In our tests near 300 K, some in PBEsol, crystals that were too anharmonic for this method or had imaginary modes came out at 0.3 to 4 times the measured value."}, "notes": ["The crystal is taken as perfectly ordered, and any mixing of its elements on one kind of site, as in a solid solution, would usually lower the conductivity, and greatly if their masses differ widely.", "An element's sites are numbered in the order in which the structure lists them.", "Wavevectors q are in the reciprocal axes of the conventional cell. After ≡ comes the shortest equivalent one.", "The vibrations are calculated without spin–orbit coupling, which can shift them with such heavy atoms.", "The remaining notes are on the crystal's structure and ground state.", "Without spin–orbit coupling, the gap in r²SCAN+rVV10 of a compound of Pb, Bi or Po can be far wider than the real one, as it is in PbTe and Bi₂Te₃.", "With spin–orbit coupling a gap in r²SCAN+rVV10 is usually too narrow, so it needn't be nearer the real one than the gap without."], "caution": "Some of these results are doubtful; see the notes after them.", "structure": {"cell": {"a": 3.993, "b": 15.716, "c": 7.801}, "sites": [["Bi", "4a", 0, 0.0568, 0], ["Bi", "4a", 0, 0.3316, 0.1551], ["O", "4a", 0, 0.1012, 0.7345], ["Se", "4a", 0, 0.2946, 0.5158], ["Se", "4a", 0, 0.4493, 0.8673]], "relaxed_in": "r²SCAN+rVV10", "starting_structure": "a calculated one from the Alexandria database"}, "values": {"conductivity_W_per_m_K": null}, "ground_state": {"method": "r²SCAN+rVV10", "program": "dft", "energy_above_hull_meV_per_atom": 70, "magnetic_order": "none"}, "notes_on_the_results": {"notes": ["The conductivity isn't settled, since at 600 K the calculated widths of its phonons are on average 13.7% of their frequencies, and we trust this perturbation theory only up to 8%. The fitted force constants give no imaginary phonon.", "The solution itself came to 0.59 W/(m K), as a mean over directions. That and the figures below may be far off, and count as no values. In our tests, crystals that were too anharmonic mostly came out at 0.4 to 0.9 times their measured conductivities, but CuI at 4 times. The force constants were fitted to the forces in 142 randomly displaced supercells, with Born charges found by perturbation theory with r²SCAN.", "By direction, the solution came to 0.85 W/(m K) along a, 0.47 along b and 0.44 along c.", "The heat capacity is 1.67 MJ/(m³ K). In displacements as large as classical thermal motion's, the cubic forces are 27% of the harmonic ones. The strongest bonds set that figure, which says little of a loosely held atom. Over all the modes, most of which carry little heat, the phonons' widths are on average 13.7% of their frequencies. Four-phonon collisions make 19% of the scattering of those that carry the heat.", "Half of the heat is carried by phonons below 25 cm⁻¹, and nine tenths below 124, in a spectrum that reaches 481 and whose widest gap runs from 186 to 236. Half is carried by free paths of over 6.2 nm, in modes that hold 0.76% of the heat capacity. Half is carried by phonons that are faster than 1.5 km/s, and half by those that live longer than 4.0 ps. These medians follow whichever modes still carry the heat, so more scattering can raise them.", "By frequency, in steps of 20 cm⁻¹ from zero, the shares of the heat are 38, 29, 11, 5, 3, 3, 3, 2 and 2%, with 4% above 180. By branch, counted from the lowest at each wavevector, the first 6 carry 28, 20, 20, 2, 5 and 2%, and the other 24 together 22%.", "These are the 8 modes with the largest shares of the heat on this mesh of 1,350 wavevectors, each with its number of equivalent wavevectors, its frequency, speed and lifetime, and their joint share: branch 3 at q = (0, 0, 1/9), ×2, 13 cm⁻¹, 2.6 km/s, 31 ps, 3.0%; branch 1 at q = (1/15, 1/5, 0), ×4, 10 cm⁻¹, 2.0 km/s, 24 ps, 2.4%; branch 1 at q = (1/15, 1/5, 1/9), ×8, 12 cm⁻¹, 1.8 km/s, 16 ps, 2.4%; branch 3 at q = (0, 1/5, 0), ×2, 11 cm⁻¹, 2.6 km/s, 30 ps, 2.3%; branch 3 at q = (1/15, 0, 0), ×2, 19 cm⁻¹, 3.2 km/s, 12 ps, 2.0%; branch 1 at q = (1/15, 0, 0), ×2, 10 cm⁻¹, 1.9 km/s, 35 ps, 2.0%; branch 1 at q = (1/15, 0, 1/9), ×4, 11 cm⁻¹, 1.6 km/s, 29 ps, 1.8%; branch 3 at q = (0, 1/5, 1/9), ×4, 19 cm⁻¹, 2.9 km/s, 9.2 ps, 1.8%. The modes nearest Γ also stand for the longer waves that the mesh misses, so their shares, and those of the lowest frequencies, depend on the mesh. The four-phonon rates are sampled at random, so the lifetime and share of a mode that is scattered mostly that way can be far off.", "It would be 15% higher without four-phonon scattering, the same with one isotope of each element, and 1% lower by relaxation times, which treat every collision as resisting the flow. Tunnelling between modes gives 44% of it, or 0.26 W/(m K), which is left out of the shares of the heat above. Our own correction for the longest sound waves, which phono3py's mesh samples poorly, gives 7% of the conductivity. In grains of 100 nm, whose walls scatter every phonon, it is 0.54 W/(m K), or 92% as much. That includes 0.26 W/(m K) of tunnelling, which was calculated again with the walls' scattering added to the modes' widths. Of the heat in those grains, tunnelling aside, half is carried below 28 cm⁻¹ and nine tenths below 135, and the lowest three branches carry 63%. With tunnelling, the conductivity within such a grain is 0.79 W/(m K) along a, 0.43 along b and 0.39 along c. Tunnelling isn't calculated again for the mean values without four-phonon scattering and with one isotope of each element, but is held at 0.26 W/(m K).", "By the fitted force constants, the lowest optical mode at Γ is 35 cm⁻¹, moving the atoms mostly along a, with 99% of its kinetic energy on Bi (97% on Bi2); and the lowest mode of the waves that double the cell, at q = (1, 0, 1/2) ≡ (0, 1, 1/2), is 23 cm⁻¹, with 71% of its kinetic energy on Bi (37% on Bi1 and 34% on Bi2) and 27% on Se (17% on Se1). Under 40 cm⁻¹ the fit can be off by tens of cm⁻¹, and can hide a weak instability. A mode can be low because its atoms are heavy, so these shares needn't show which atom is held most loosely.", "At 600 K its phonons are strongly damped. Heat then also shifts their frequencies, which is left out, and can change the value by a third or more.", "A separate calculation of its harmonic spectrum, by frozen waves, found no imaginary mode at its own wavevectors.", "The remaining notes are on the crystal's structure and ground state.", "Another structure of this formula, one from the Materials Project in space group P4/nmm, lies 37 meV per atom below the crystal."]}, "run_times": {"this_property": ["Drawing of randomly displaced supercells: 2 s on 4 vCPUs (Intel Xeon).", "r²SCAN+rVV10 single point, 38 runs: from 13 s to 36 s (both of those: 30 atoms, 8 k-points) on 4 vCPUs (AMD EPYC), summing to 16 min.", "r²SCAN+rVV10 single point, 108 runs: from 10 s (30 atoms, 12 k-points) to 33 s (50 atoms, 12 k-points) on 16 vCPUs (AMD EPYC), summing to 33 min.", "r²SCAN DFPT permittivity and Born charges with their ground state (10 atoms, 120 k-points, 300-point k-mesh for the density and further k-points of its own for the field's response): 99 s on 16 vCPUs (AMD EPYC).", "phono3py and FourPhonon, phonon Boltzmann transport with three-phonon scattering and randomly sampled four-phonon processes, after a fit of force constants to given forces (10 atoms, 1,350 three-phonon q-points): 8.3 min on 16 vCPUs (Intel Xeon).", "Together these used 12 vCPU-hours."]}}